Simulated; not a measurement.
{"formula": "ScCuIn5", "space_group": "P4/mmm", "property": "electric field gradients and quadrupole couplings", "method": {"name": "r²SCAN", "program": "dft", "known_error": "In our tests on 74 crystals, 83 quadrupole couplings of various elements lay typically 10% from the measured ones, and within 25% four times in five, though small ones can be far off."}, "notes": ["The gradients are for atoms at rest. Vzz is the tensor's principal value of largest size. A coupling is the size of eQVzz/h, for the isotope's tabulated quadrupole moment Q (Stone, IAEA, INDC(NDS)-0833, 2021). A site's number counts its element's sites in the structure's order.", "Spin–orbit coupling is left out, which can move the gradients at and beside In. In our tests it moved some heavy elements' by next to nothing, and Bi's in Bi₂Se₃ by over half.", "At Sc, In1 and In2, a coarser mesh of k-points may change the gradient by up to a quarter, or by 0.04 × 10²¹ V/m² where it is small."], "caution": "Some of these results are doubtful; see the notes after them.", "structure": {"cell": {"a": 4.594, "c": 7.321}, "sites": [["Sc", "1a", 0, 0, 0], ["Cu", "1b", 0, 0, 0.5], ["In", "1c", 0.5, 0.5, 0], ["In", "4i", 0, 0.5, 0.2947]], "relaxed_in": "r²SCAN", "starting_structure": "a calculated one from the Alexandria database"}, "values": {"sites": {"Sc": {"Vzz_1e21_V_per_m2": -0.41, "asymmetry": 0.0, "isotope": "45Sc", "quadrupole_coupling_size_MHz": 2.2, "highest_NQR_line_MHz": 0.471}, "Cu": {"Vzz_1e21_V_per_m2": 0.55, "asymmetry": 0.0, "Vzz_axis": "along c", "isotope": "63Cu", "quadrupole_coupling_size_MHz": 2.91, "highest_NQR_line_MHz": 1.46}, "In1": {"Vzz_1e21_V_per_m2": 8.75, "asymmetry": 0.0, "isotope": "115In", "quadrupole_coupling_size_MHz": 163, "highest_NQR_line_MHz": 27.2}, "In2": {"Vzz_1e21_V_per_m2": 13.6, "asymmetry": 0.11, "isotope": "115In", "quadrupole_coupling_size_MHz": 254, "highest_NQR_line_MHz": 42.2}}}, "ground_state": {"method": "r²SCAN", "program": "dft", "energy_above_hull_meV_per_atom": 40, "magnetic_order": "none"}, "notes_on_the_results": {"notes": ["At Cu, a coarser mesh of k-points changes the gradient by 6%.", "By Löwdin's projections, Cu's d orbitals hold 9.74 electrons, and dxy + dx²−y² − (dxz + dyz)/2 − dz² is −0.01, with z along the axis of Vzz. These counts move charge from anions to cations, so they compare only between sites with like neighbours, and to about 0.03 electron. A positive imbalance makes Vzz more positive, but uneven p orbitals, which aren't counted, often outweigh it."]}, "run_times": {"this_property": ["r²SCAN single point with electric field gradients (7 atoms, 2,592 k-points): 12 s on 16 vCPUs (AMD EPYC).", "r²SCAN single point with electric field gradients (7 atoms, 1,210 k-points): 18 s on 4 vCPUs (AMD EPYC).", "r²SCAN single point (7 atoms, 576 k-points): 23 s on 4 vCPUs (AMD EPYC).", "Together these used 5.9 vCPU-minutes."]}}